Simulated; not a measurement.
{"material": "amorphous SiO₂/largely crystalline HfO₂ with an oxide layer of Sc, at 3.6×10¹⁴ cations/cm²", "family": "thinner and thicker dipole layers between amorphous silica and largely crystalline hafnia", "design": {"dopant": "Sc", "codopant": null, "share": 50, "cations": 4}, "added_cations_1e14_per_cm2": {"Sc": 3.63}, "method": "Learned potentials made this structure. NEP89 quenched the two films, and PET-MAD relaxed them, and then, with every mass set to 25 u, melted the middle of the stack at 5000 K, held it at 3200 K for 4.5 ps, cooled it to 1400 K in 9 ps and then to 100 K, and relaxed it. r²SCAN at 500 eV (PAW, Γ point, dipole correction) then relaxed it for up to 12 steps, towards 0.12 eV/Å. Atoms tagged 0 stayed where the potentials put them, and those tagged 2 moved as one body. The undoped stacks' and crystalline oxides' values were calculated beforehand in the DFT code, with the same PAW files. A threshold shift is the vacuum step of a blank, which is the same stack with a layer of HfO₂, less this stack's. The blank's layer has as many cations as this one. What HSE06 adds to the blank is taken from a blank with eight. No cell was tested for whether bonds still join the silica to the hafnia.", "check_against_measurements": "At this dose the method failed its check. With La, Al and Y, mean shifts from the blank were 0.165 V off, where predicting no shift gives 0.166, though the three came out in the measured order. From the stack with no layer, which wasn't the check's zero, they were 0.05 V off. The measured values were interpolated or scaled from other doses, and the other elements and quantities are unchecked at this one. Measured with Sc alone, in other stacks: −0.05 V for a whole film of its oxide, with fixed charge taken out (Adachi et al., ECS Transactions 11(4), 157, 2007).", "limits": "There is no silicon channel, gate metal or fixed charge, and the layer was put at the interface by hand. The potentials have no explicit long-range electrostatics. PET-MAD's energies favour large dipoles more than r²SCAN's do, so it probably exaggerates differences between layers. The slab's free faces can set its gap. The melt's height is fixed by an assumed volume for each oxide, which the added thickness mostly repeats.", "note": "This is one small glass. Its step scatters from glass to glass by 0.6 to 1.2 V, depending on the layer, so only the mean of many is a prediction. A state's shares are as the DFT code divides it among the atoms, and another division would give other shares.", "zero_of_the_shifts": "The blank only adds HfO₂ to HfO₂, which should shift nothing, yet its vacuum step lies 0.21 ± 0.05 V from that of the stack with no layer, for an unknown cause. So the zero of these shifts is unsure by about that much, and those from the blank were mostly more negative than the measured ones. This layer's mean shift is negative from the blank and positive from the stack with no layer, so the calculation doesn't show which way it moves a threshold.", "threshold_shift_of_all_cells_V": {"mean": -0.007, "standard_error": 0.067, "cells": 128, "mean_from_the_stack_with_no_layer": 0.206}, "r2SCAN": {"vacuum_step_hafnia_less_silica_eV": -1.888, "slab_gap_eV": 4.014, "highest_filled_state_shares": {"O": 0.93, "Si": 0.01, "Hf": 0.02, "Sc": 0.04}, "lowest_empty_state_shares": {"O": 0.4, "Si": 0.0, "Hf": 0.59, "Sc": 0.0}, "threshold_shift_V": 0.182, "largest_force_left_eV_per_angstrom": 0.071, "dopants": {"Sc": {"effective_coordination_number": 4.86, "oxygen_bond_angstrom": 2.058, "share_of_its_oxygens_on_Si": 0.57, "share_of_its_oxygens_on_Hf": 0.43}}, "Si_O_Si_bridges": 44, "oxygens_on_one_Si": 8, "O_O_bonds": 0}, "structure_from_the_learned_potentials": {"cell_angstrom": [10.5, 10.5, 28.0], "elements": "O O O O O Si Si O Si Si Si Si O O O O O O Si O O O Si O Si Si O Si Si O O O O O O Si O O O O Si O O O O Si Si Si O O O Si Si Si O O O O O O O Si O O O Si O O Si Si O O Hf Hf O Hf Hf O Hf O O O O O Hf O O O O Hf O O Hf Hf Hf Hf Hf O Hf O O Hf Hf O O O O O O O O Hf O O Hf O Hf O O O O O Hf O O Hf O O O O O Hf O O O O Hf O Hf O O O Hf O O O O Sc O Sc Sc O Sc O", "tags": "1110001010101101001111000100110001011100111010110101001111011100011100002121211222111211111221211111222121112222222222212111111221222111211212221111111111", "positions_angstrom": [[8.011, 0.239, 10.527], [1.835, 8.456, 10.566], [0.434, 6.499, 11.154], [3.056, 2.138, 5.47], [9.836, 2.84, 7.763], [6.588, 8.017, 8.72], [0.357, 8.156, 11.069], [6.633, 6.939, 7.516], [3.112, 8.289, 9.629], [5.746, 5.693, 7.028], [4.434, 1.672, 12.504], [9.728, 3.36, 6.209], [9.874, 8.833, 10.006], [3.389, 0.463, 12.873], [7.892, 8.933, 8.565], [2.218, 2.16, 14.59], [4.562, 0.267, 6.638], [6.863, 2.815, 7.703], [5.72, 5.45, 13.27], [0.894, 1.568, 12.412], [5.652, 1.158, 11.565], [6.53, 7.307, 10.173], [1.737, 2.535, 6.304], [1.404, 1.349, 7.38], [3.181, 6.99, 6.883], [1.104, 5.272, 10.238], [0.522, 5.616, 8.712], [4.098, 9.515, 7.504], [8.278, 0.875, 14.598], [8.964, 1.476, 18.413], [2.936, 9.624, 8.656], [5.341, 8.984, 8.393], [10.031, 4.957, 6.334], [9.077, 2.623, 11.746], [1.696, 6.51, 6.482], [0.08, 2.418, 11.257], [4.238, 8.185, 10.786], [1.346, 10.243, 14.295], [3.284, 7.019, 8.518], [5.412, 4.876, 8.389], [1.979, 0.996, 13.458], [0.41, 1.55, 9.91], [4.524, 4.814, 12.316], [1.871, 3.975, 7.072], [3.375, 2.663, 11.704], [6.883, 3.196, 6.108], [0.089, 9.238, 14.032], [3.93, 4.028, 11.016], [3.531, 8.483, 6.382], [2.757, 4.994, 10.36], [0.426, 2.668, 5.348], [5.682, 7.893, 11.448], [5.512, 3.273, 8.503], [0.095, 1.511, 8.336], [0.557, 3.894, 10.79], [7.144, 4.832, 12.975], [0.439, 9.216, 17.052], [10.432, 8.944, 12.436], [6.562, 4.777, 5.979], [6.419, 9.228, 11.929], [7.558, 0.639, 13.206], [8.841, 9.903, 9.387], [9.449, 0.382, 8.238], [4.343, 6.039, 6.303], [8.344, 2.953, 5.501], [6.957, 0.225, 11.764], [5.09, 3.308, 10.077], [5.653, 7.009, 12.788], [0.892, 5.282, 7.174], [4.426, 1.811, 6.261], [4.299, 2.592, 7.684], [5.72, 2.302, 5.413], [7.394, 1.691, 22.222], [0.327, 2.53, 18.53], [2.141, 0.547, 22.641], [0.393, 7.834, 18.52], [3.893, 1.697, 22.221], [5.59, 9.347, 18.947], [9.209, 10.351, 17.177], [2.138, 5.801, 22.649], [0.391, 2.95, 20.643], [9.141, 8.24, 22.59], [5.245, 5.199, 14.847], [3.987, 3.844, 16.891], [3.926, 2.6, 18.488], [5.646, 0.547, 22.644], [3.889, 1.166, 16.952], [0.434, 6.357, 16.962], [2.13, 1.494, 18.738], [7.385, 2.797, 18.574], [0.44, 1.204, 16.85], [0.388, 5.476, 20.834], [3.889, 6.951, 22.219], [2.165, 0.03, 17.305], [9.142, 9.608, 21.112], [5.654, 5.352, 17.132], [7.387, 7.844, 18.534], [5.593, 4.067, 18.938], [9.036, 5.28, 17.199], [2.133, 6.797, 18.807], [9.139, 5.799, 22.652], [0.39, 1.694, 22.222], [5.642, 9.612, 21.116], [7.327, 3.958, 16.999], [5.641, 5.803, 22.648], [3.934, 9.21, 16.944], [7.386, 9.248, 17.109], [2.213, 4.003, 18.938], [7.394, 0.226, 20.824], [5.64, 2.989, 22.596], [9.142, 2.985, 22.604], [2.14, 9.614, 21.113], [2.138, 8.242, 22.585], [0.39, 8.202, 20.632], [7.392, 6.948, 22.221], [0.39, 0.229, 20.826], [9.141, 4.358, 21.129], [7.4, 2.948, 20.643], [5.637, 8.243, 22.591], [3.86, 6.402, 17.03], [3.892, 8.203, 20.633], [0.349, 3.828, 17.055], [2.173, 5.283, 17.339], [5.639, 6.774, 18.719], [9.16, 2.23, 14.607], [5.618, 10.432, 17.213], [0.301, 7.823, 14.661], [7.396, 8.198, 20.634], [3.89, 5.475, 20.836], [2.19, 9.34, 18.95], [3.894, 0.229, 20.828], [5.641, 4.363, 21.126], [2.143, 2.988, 22.596], [7.352, 6.483, 16.936], [9.134, 4.012, 18.98], [9.138, 6.776, 18.708], [0.389, 6.95, 22.218], [0.234, 4.234, 13.517], [3.894, 7.877, 18.505], [9.14, 0.542, 22.642], [9.188, 9.318, 18.952], [7.393, 5.475, 20.835], [2.138, 4.361, 21.125], [3.893, 2.951, 20.639], [4.92, 2.392, 13.854], [9.218, 5.1, 15.247], [2.055, 4.819, 15.316], [0.424, 5.911, 14.668], [9.323, 10.061, 14.829], [3.78, 3.661, 14.839], [0.492, 3.06, 15.132], [5.821, 1.498, 18.48], [8.772, 3.833, 13.288], [7.41, 0.858, 15.977]]}, "structure_after_r2SCAN": {"cell_angstrom": [10.5, 10.5, 28.0], "elements": "O O O O O Si Si O Si Si Si Si O O O O O O Si O O O Si O Si Si O Si Si O O O O O O Si O O O O Si O O O O Si Si Si O O O Si Si Si O O O O O O O Si O O O Si O O Si Si O O Hf Hf O Hf Hf O Hf O O O O O Hf O O O O Hf O O Hf Hf Hf Hf Hf O Hf O O Hf Hf O O O O O O O O Hf O O Hf O Hf O O O O O Hf O O Hf O O O O O Hf O O O O Hf O Hf O O O Hf O O O O Sc O Sc Sc O Sc O", "tags": "1110001010101101001111000100110001011100111010110101001111011100011100002121211222111211111221211111222121112222222222212111111221222111211212221111111111", "positions_angstrom": [[8.164, -0.028, 10.602], [1.891, 8.323, 10.606], [0.434, 6.373, 11.127], [3.056, 2.138, 5.47], [9.836, 2.84, 7.763], [6.588, 8.017, 8.72], [0.365, 8.014, 10.913], [6.633, 6.939, 7.516], [3.14, 8.283, 9.62], [5.746, 5.693, 7.028], [4.39, 1.302, 12.12], [9.728, 3.36, 6.209], [10.038, 8.678, 9.718], [3.322, 0.097, 12.462], [7.892, 8.933, 8.565], [2.361, 1.715, 14.371], [4.562, 0.267, 6.638], [6.863, 2.815, 7.703], [5.68, 5.175, 13.088], [0.822, 1.376, 12.4], [5.62, 0.766, 11.197], [6.543, 7.247, 10.141], [1.737, 2.535, 6.304], [1.404, 1.349, 7.38], [3.181, 6.99, 6.883], [1.087, 5.158, 10.196], [0.522, 5.616, 8.712], [4.098, 9.515, 7.504], [8.259, 0.651, 14.445], [9.035, 0.914, 18.14], [2.936, 9.624, 8.656], [5.341, 8.984, 8.393], [10.031, 4.957, 6.334], [9.041, 2.428, 11.603], [1.696, 6.51, 6.482], [0.073, 2.3, 11.215], [4.29, 8.211, 10.756], [1.362, 9.852, 14.05], [3.284, 7.019, 8.518], [5.412, 4.876, 8.389], [1.999, 0.612, 13.223], [0.486, 1.433, 9.892], [4.341, 4.471, 12.372], [1.871, 3.975, 7.072], [3.314, 2.358, 11.41], [6.883, 3.196, 6.108], [0.019, 8.95, 13.774], [3.856, 3.818, 10.942], [3.531, 8.483, 6.382], [2.736, 4.85, 10.324], [0.426, 2.668, 5.348], [5.681, 7.76, 11.425], [5.512, 3.273, 8.503], [0.095, 1.511, 8.336], [0.516, 3.761, 10.653], [7.06, 4.602, 12.595], [0.446, 8.698, 16.681], [10.29, 8.85, 12.181], [6.562, 4.777, 5.979], [6.498, 8.99, 12.06], [7.422, 0.599, 13.103], [8.946, 9.806, 9.335], [9.449, 0.382, 8.238], [4.343, 6.039, 6.303], [8.344, 2.953, 5.501], [6.968, -0.014, 11.68], [5.152, 3.271, 10.089], [5.504, 6.731, 12.648], [0.892, 5.282, 7.174], [4.426, 1.811, 6.261], [4.299, 2.592, 7.684], [5.72, 2.302, 5.413], [7.418, 1.064, 21.834], [0.381, 2.013, 18.128], [2.165, -0.079, 22.254], [0.417, 7.284, 18.127], [3.917, 1.071, 21.834], [5.624, 8.756, 18.569], [9.234, 9.844, 16.875], [2.162, 5.174, 22.262], [0.414, 2.324, 20.255], [9.165, 7.614, 22.203], [5.352, 4.796, 14.654], [3.98, 3.315, 16.515], [3.958, 2.034, 18.094], [5.669, -0.08, 22.257], [3.927, 0.61, 16.588], [0.472, 5.868, 16.546], [2.17, 0.923, 18.368], [7.423, 2.193, 18.161], [0.464, 0.68, 16.518], [0.412, 4.85, 20.447], [3.912, 6.324, 21.831], [2.187, -0.508, 16.933], [9.165, 8.982, 20.725], [5.674, 4.808, 16.826], [7.401, 7.305, 18.138], [5.624, 3.47, 18.561], [9.043, 4.757, 16.833], [2.134, 6.211, 18.439], [9.162, 5.172, 22.264], [0.414, 1.067, 21.834], [5.666, 8.985, 20.728], [7.365, 3.433, 16.633], [5.664, 5.176, 22.261], [3.954, 8.657, 16.582], [7.415, 8.732, 16.709], [2.206, 3.419, 18.545], [7.417, -0.401, 20.436], [5.664, 2.363, 22.208], [9.166, 2.359, 22.217], [2.164, 8.988, 20.725], [2.161, 7.615, 22.197], [0.414, 7.576, 20.244], [7.415, 6.321, 21.834], [0.414, -0.398, 20.439], [9.164, 3.731, 20.742], [7.424, 2.322, 20.255], [5.661, 7.617, 22.203], [3.868, 5.86, 16.678], [3.915, 7.576, 20.245], [0.362, 3.338, 16.637], [2.189, 4.737, 16.964], [5.651, 6.214, 18.38], [9.138, 1.992, 14.47], [5.63, 9.879, 16.878], [0.17, 7.481, 14.278], [7.419, 7.571, 20.247], [3.914, 4.849, 20.448], [2.203, 8.751, 18.56], [3.918, -0.398, 20.441], [5.665, 3.737, 20.739], [2.166, 2.362, 22.209], [7.35, 5.957, 16.598], [9.161, 3.441, 18.589], [9.167, 6.213, 18.319], [0.413, 6.323, 21.831], [0.188, 3.9, 13.202], [3.898, 7.309, 18.124], [9.163, -0.084, 22.255], [9.196, 8.725, 18.581], [7.417, 4.848, 20.447], [2.162, 3.735, 20.738], [3.916, 2.324, 20.252], [4.93, 1.976, 13.466], [9.147, 4.831, 14.864], [2.076, 4.384, 14.909], [0.421, 5.571, 14.355], [9.283, 9.8, 14.549], [3.827, 3.291, 14.435], [0.595, 2.656, 14.688], [5.828, 0.921, 18.162], [8.651, 3.596, 13.145], [7.443, 0.526, 15.853]]}, "run_times": ["melt and quench of 2 cells with the learned potential PET-MAD, 64 runs (154 atoms): 1,883 to 4,346 s each on 4 vCPUs (AMD EPYC, Intel Xeon).", "r²SCAN relaxation, 128 runs (154 atoms): 101 to 874 s each on 16 vCPUs (AMD EPYC, Intel Xeon).", "HSE06 single point, 4 runs (154 atoms): 328 to 434 s each on 16 vCPUs (AMD EPYC)."]}